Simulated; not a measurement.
{"formula": "La6GeS5", "space_group": "C2/m", "property": "band gap", "method": {"name": "HSE06, without phonons or spin–orbit coupling", "program": "dft", "known_error": "In our tests HSE06 closed several narrow gaps, of up to 0.3 eV, and an optical one of 0.75 eV. A zero can also be false where the real crystal has a lower symmetry."}, "notes": ["The calculation keeps the crystal's symmetry, so it could miss a gap that needs orbitals or charges to order, or atoms to pair."], "values": {"band_gap_eV": 0.0}, "structure": {"cell": {"a": 7.272, "b": 12.598, "c": 7.282, "beta": 109.45}, "sites": [["La", "4i", 0.2514, 0, 0.7498], ["La", "8j", 0.2492, 0.3328, 0.7493], ["Ge", "2a", 0, 0, 0], ["S", "2d", 0, 0.5, 0.5], ["S", "4g", 0, 0.333, 0], ["S", "4h", 0, 0.1652, 0.5]], "relaxed_in": "r²SCAN+rVV10", "starting_structure": "a calculated one from the Alexandria database"}, "ground_state": {"method": "r²SCAN+rVV10", "program": "dft", "energy_above_hull_meV_per_atom": 4, "band_gap_eV": 0.0, "magnetic_order": "none"}, "run_times": {"this_property": ["HSE06 single point with band energies (12 atoms, 60 k-points, bands at 10 k-points): 7.0 min on 16 vCPUs (AMD EPYC)."]}}